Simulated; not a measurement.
{"formula": "KZnRhF6", "space_group": "Imma", "property": "spin–orbit splittings at the band edges", "method": {"name": "r²SCAN with spin–orbit coupling", "program": "dft", "known_error": "In our tests on 11 semiconductors with no atom heavier than tellurium, r²SCAN's split-off energies were typically 5% under the measured ones (in Carrier and Wei, arXiv:cond-mat/0403409), while its gaps are usually too narrow, and its spin splittings have had only one test against measurement (Sakano et al., arXiv:1205.3005)."}, "notes": ["The bands, and so the gap, were made self-consistent with spin–orbit coupling, with no atom moved.", "The crystal has an inversion, which with time reversal keeps every level twofold, so no band's spins are split.", "The remaining notes are on the crystal's structure and ground state.", "In our tests on compounds of Rh, Ir, Pd, Pt or Au with oxygen or a halogen, the gap in r²SCAN was typically 30 to 50% narrower than HSE06's, which may itself be too wide."], "values": {"r²SCAN_gap_without_the_coupling_eV": 1.84, "r²SCAN_gap_with_the_coupling_eV": 1.79, "valence_top_at": "Γ", "conduction_bottom_at": "Γ", "valence_spin_splitting_meV": 0, "valence_spin_splitting_coefficient_α_eV_Å": 0, "conduction_spin_splitting_meV": 0, "conduction_spin_splitting_coefficient_α_eV_Å": 0}, "structure": {"cell": {"a": 7.199, "b": 7.243, "c": 10.56}, "sites": [["K", "4e", 0, 0.25, 0.5772], ["Zn", "4c", 0.25, 0.25, 0.25], ["Rh", "4a", 0, 0, 0], ["F", "4e", 0, 0.25, 0.3184], ["F", "4e", 0, 0.25, 0.9231], ["F", "16j", 0.2064, 0.0469, 0.119]], "relaxed_in": "r²SCAN", "starting_structure": "a calculated one from the Alexandria database"}, "ground_state": {"method": "r²SCAN", "program": "dft", "energy_above_hull_meV_per_atom": 16, "magnetic_order": "none"}, "notes_on_the_results": {"notes": ["Without the coupling, neither edge is a threefold level that lies clear of the other bands, so no split-off energy is given."]}, "run_times": {"this_property": ["r²SCAN+SOC single point with band energies (18 atoms, 48 k-points, with a search for the band edges over many further k-points): 17 s on 16 vCPUs (Intel Xeon)."]}}